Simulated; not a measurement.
{"formula": "KC6O3NH2Cl2", "space_group": "P-1", "property": "barrier to an ion's migration", "of": {"ion": "K", "charge": 1, "mechanism": "interstitial", "path": "the easiest"}, "method": {"name": "HSE06 in a supercell, on paths from nudged elastic bands in the learned potential PET-MAD", "program": "The DFT code, with UPET 0.3.1 and ASE 3.30 for the paths", "known_error": "In our tests on 21 barriers of charged defects in insulators, nearly all of them vacancies, HSE06 missed the measured one by 0.16 eV on average and was too low in 17, where r²SCAN missed by 0.13 eV."}, "notes": ["The barrier is the least energy, above the lowest form of one isolated interstitial, at which the hops that were found join into an endless path. The energy to make the interstitial, its binding to other defects, and zero-point motion are left out.", "The supercell has 120 atoms and repeats every 9.7 Å, with the crystal's lattice held. The interstitial is made by adding K⁺, against a uniform background charge, so no polaron goes with it. The lattice is r²SCAN+rVV10's, and HSE06's own could give another barrier. Nothing is added to HSE06 for the dispersion forces that the ground state's method has. The potential has no notion of charge, so its own energies may be those of another charge.", "The potential's own figures, the hops' lengths and the size corrections come from structures that the learned potential PET-MAD relaxed and DFT didn't. The potential was trained on r²SCAN, and has no notion of charge.", "Each energy has its own size correction, for the strain between the defect and its periodic copies, which the potential finds in a cell of 240 atoms.", "HSE06 samples the supercell's whole zone with one special k-point.", "The search follows a limited number of forms and hops, and can miss a lower path.", "Fixed settings of the search for hops, unless a run says otherwise: BFGS relaxes the defect's forms to 0.015 eV/Å or for 150 steps, whichever comes first. Each hop is first relaxed halfway along, in up to 5 of the roomiest ways past the atoms in between. Only hops that may bear on a barrier, and a few more, get a band, by one of those ways. Another way gets one only if its middle lies below that band's top, so a lower way can be missed. A band starts with 5 to 9 images between its ends, and has springs of 1 eV/Å² and the improved tangent. FIRE moves it to 0.3 eV/Å or for 25 steps, and then, with its top image climbing and looser limits for the others, to 0.04 eV/Å or for 80 steps. A band that passes a resting place is split there. A top image that hasn't settled is then moved on its own, by BFGS. A hop is given up if its ends relax to other places, if over 0.12 eV/Å is left on its top image, or if an atom jumps over 2.2 Å between images. In a larger cell BFGS relaxes each form and saddle to 0.01 eV/Å or for 110 steps, with a saddle kept from moving along its unstable mode, or along its band if none is found. It counts as lost there if its fastest atom's distance to one of its 4 nearest neighbours changes by over 0.3 Å. Any band still running 120 minutes into the search is stopped, and so is any relaxation at 180 minutes.", "Fixed settings of the denser bands in PET-MAD: up to 12 hops that still have no saddle, and may decide the easiest path or the barrier that was asked for, get such bands from two starts, and keep the lower. Those have 7 to 35 images between their ends, whatever number the run has set, and springs of 5 eV/Å². FIRE moves them whole for up to 250 steps, and only then do their top images climb, by BFGS. They are given up 220 minutes into the search, and in this potential the search's other two limits on time are 180 minutes longer than usual.", "Fixed settings of DFT's correction of a hop: it takes up to 10 quasi-Newton steps, which start from the potential's force constants and move no atom over 0.2 Å. They end once the next is predicted to change the energy by under 0.02 eV, or 0.06 after the last that is allowed, and that change is added. A saddle whose first forces reach 0.15 eV/Å (rms) is also tested by a step off it, if any step is left. HSE06 takes its own such steps after the semilocal functional's, from that one's geometry and force constants wherever it has settled the cell.", "The remaining notes are on the crystal's structure and ground state.", "The gap in r²SCAN+rVV10 is typically 20 to 30% too narrow, by our tests."], "caution": "Some of these results are doubtful; see the notes after them.", "values": {"barrier_eV": 0.46, "path_crosses_the_crystal": "along a", "hops_calculated_in_DFT": [{"between": "form A and form B", "length_Å": 5.11, "saddle_above_the_lowest_form_eV": 0.46}, {"between": "form A and form B", "length_Å": 2.11, "saddle_above_the_lowest_form_eV": 0.46}], "energy_above_the_lowest_form_eV": {"form A": 0.0, "form B": 0.12}, "neighbours_of_the_moving_ion": {"at_the_limiting_saddle": "3 Cl at 2.79 to 3.09 Å, 3 C at 3.06 to 3.44 Å and 1 H at 2.27 Å", "nearest_other_atom_there": "Cl at 3.29 Å"}, "size_correction_in_the_barrier_eV": 0.07, "by_the_learned_potential_alone": {"barrier_eV": 0.51, "energies_along_the_limiting_hop_without_size_correction_eV": [0.0, 0.17, 0.44, 0.36, 0.31, 0.41, 0.28, 0.27, 0.31, 0.27, 0.17], "limiting_hop_bows_by_Å": 1.3}}, "structure": {"cell": {"a": 4.321, "b": 6.66, "c": 14.718, "alpha": 88.63, "beta": 81.11, "gamma": 77.17}, "sites": [["K", "2i", 0.1753, 0.2, 0.4474], ["C", "2i", 0.1415, 0.9765, 0.7765], ["C", "2i", 0.1683, 0.0343, 0.8629], ["C", "2i", 0.2543, 0.0741, 0.693], ["C", "2i", 0.3163, 0.1984, 0.8734], ["C", "2i", 0.4188, 0.2339, 0.7097], ["C", "2i", 0.4423, 0.2959, 0.7987], ["O", "2i", 0.2116, 0.0173, 0.6156], ["O", "2i", 0.2809, 0.5346, 0.3474], ["O", "2i", 0.4221, 0.7211, 0.4452], ["N", "2i", 0.4245, 0.6689, 0.364], ["H", "2i", 0.0773, 0.9535, 0.9222], ["H", "2i", 0.4357, 0.5819, 0.1937], ["Cl", "2i", -0.0301, 0.7699, 0.7631], ["Cl", "2i", 0.3469, 0.272, 0.9832]], "relaxed_in": "r²SCAN+rVV10", "starting_structure": "a measured one from the Crystallography Open Database"}, "ground_state": {"method": "r²SCAN+rVV10", "program": "dft", "energy_above_hull_meV_per_atom": 484, "magnetic_order": "none"}, "notes_on_the_results": {"notes": ["As the potential relaxes it, without DFT, the interstitial can rest in several forms. Form A is at (0.66, 0.35, 0.10), with 4 C at 2.89 to 3.27 Å, 5 Cl at 2.92 to 3.30 Å and 2 H at 2.46 to 2.64 Å. Form B, which is 0.13 eV higher, is at (0.20, 0.55, 0.11), with 4 C at 2.74 to 3.06 Å, 4 Cl at 2.90 to 3.14 Å and 1 H at 2.36 Å. Form C, which is 0.59 eV higher, is at (0.24, 0.60, 0.62), with 1 N at 2.52 Å, 5 O at 2.57 to 2.81 Å, 1 Cl at 2.87 Å and 2 K at 2.84 to 3.31 Å. Form D, which is 0.67 eV higher, is at (0.04, 0.47, 0.54), with 7 O at 2.56 to 2.94 Å, 3 N at 2.87 to 3.21 Å and 2 K at 2.91 Å.", "The path also needs 1 other kind of hop, with a lower saddle, which this calculation left to the potential.", "In the potential, and before any correction for the cell's size, the limiting hop has a resting place on the way, 0.13 eV below the saddle.", "For comparison, r²SCAN+rVV10 by the DFT code puts the limiting saddle 0.45 eV above the same form of the interstitial, with the same correction for the cell's size, where HSE06 has 0.46.", "On the interstitial as r²SCAN+rVV10 had relaxed it, HSE06 found forces of 0.45 eV/Å (rms), and took 2 steps, which moved atoms by up to 0.09 Å. On the saddle as r²SCAN+rVV10 had relaxed it, HSE06 found forces of 0.47 eV/Å (rms), and took 3 steps, which moved atoms by up to 0.11 Å.", "Of 73 candidate hops, the potential has a finished band for 39. The search dropped 9 of the 73 beforehand, for lying over about 5 eV halfway or for sliding to another resting place. With no correction for the cell's size, it has the limiting hop's top at 0.44 eV. The lowest hops that this calculation left to the potential are one from form A to form B, of 2.95 Å, with its top at 0.30 eV; one from form A to form B, of 3.10 Å along [1 1 −2], at 0.35 eV; one from form A to form A, of 6.12 Å, at 0.80 eV. Those with no finished band include one from form C to form D, of 3.40 Å, whose roughly relaxed middle lies at 0.91 eV.", "To the potential this lattice is squeezed, with a mean pressure of 0.8 GPa, which can shift its own values.", "In the supercell the potential has 0.44 eV for the saddle that limits its own easiest path, and on the same structures, with no atom moved, a second potential, PET-OMat, has 0.41 eV.", "The remaining notes are on the crystal's structure and ground state.", "Its volume ends 7% smaller than in the measured structure from which it began. The calculation leaves out thermal and zero-point expansion."]}, "run_times": {"this_property": ["HSE06 single point, 16 runs: from 26 s (30 atoms, 18 k-points) to 87 s (121 atoms, 1 k-point, charged cell) on 16 vCPUs (AMD EPYC), summing to 18 min.", "r²SCAN+rVV10 single point, 11 runs: from 6 s (30 atoms, 18 k-points) to 18 s (121 atoms, 1 k-point, charged cell) on 16 vCPUs (AMD EPYC), summing to 2.3 min.", "The learned potential PET-MAD, relaxations and nudged elastic bands for an interstitial's hops, then single points of the smaller cell in PET-OMat (121 atoms, at least 39 paths, minima and saddles relaxed again with 241 atoms): 5.3 h on 16 vCPUs (AMD EPYC).", "The learned potential PET-MAD, finite-difference Hessian to precondition DFT's steps, 4 runs (121 atoms): 2.5 to 3.3 min each on 4 vCPUs (AMD EPYC), summing to 12 min.", "Together these used 90 vCPU-hours."]}}